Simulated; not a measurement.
{"formula": "InSe", "space_group": "R3m", "property": "relaxed structure and ground state", "method": {"name": "PBEsol", "program": "dft", "in_general": "The crystal is relaxed with density functional theory in a plane-wave PAW code, using PBEsol, a GGA functional, with spin. DFT starts from a learned potential's guess (PET-MAD or PET-OMat) where that lies near the starting structure, and from the starting structure too where the guess goes far. A few collinear magnetic orders are tried wherever a moment survives, and the relaxation keeps the starting symmetry unless such an order lowers it. All this is at 0 K, for perfectly ordered crystals, without zero-point energy, spin–orbit coupling, a Hubbard U or long-range dispersion forces."}, "values": {"volume_Å3_per_atom": 29.33, "density_g_per_cm3": 5.49, "formation_energy_eV_per_atom": -0.483, "band_gap_eV": 0.37, "least_direct_gap_eV": 0.37, "magnetic_order": "none"}, "structure": {"cell": {"a": 4.008, "c": 25.295}, "sites": [["In", "3a", 0, 0, 0], ["In", "3a", 0, 0, 0.1098], ["Se", "3a", 0, 0, 0.2828], ["Se", "3a", 0, 0, 0.4936]], "relaxed_in": "PBEsol", "starting_structure": "a calculated one from the Materials Project", "before_relaxation": {"space_group": "R3m", "cell": {"a": 4.047, "c": 25.826}, "sites": [["In", "3a", 0, 0, 0], ["In", "3a", 0, 0, 0.1085], ["Se", "3a", 0, 0, 0.2845], ["Se", "3a", 0, 0, 0.4906]]}}, "notes_on_the_results": {"notes": ["Relaxed InSe: space group R3m, 4 atoms in the primitive cell, 29.33 Å³ per atom, 5.49 g/cm³", "Neighbours: In1 has 3 Se at 2.64 Å and 1 In at 2.78 Å [InSe₃, with angles of 99°]. In2 has 3 Se at 2.64 Å and 1 In at 2.78 Å [InSe₃, with angles of 99°]. Se1 has 3 In at 2.64 Å. Se2 has 3 In at 2.64 Å.", "The strongest bonds, judged by their lengths, form layers, and the shortest contact between those is Se–Se at 3.87 Å.", "Formation energy: −0.483 eV per atom, from tetragonal In (space group I4/mmm) and trigonal Se (space group P3_121).", "Magnetism: no moments survive from a start with parallel spins.", "Band gap (PBEsol): 0.37 eV, direct, at the zone-boundary point k = (0, 0, 1.5). Here k is in the reciprocal axes of the conventional cell."]}, "run_times": {"this_calculation": ["PBEsol single point (4 atoms, 100 k-points, spin-polarised): 4 s on 4 vCPUs (AMD EPYC).", "PBEsol relaxation, 2 runs (4 atoms): 6 s (100 k-points, 8 steps) and 14 s (392 k-points, 6 steps) on 4 vCPUs (AMD EPYC).", "PBEsol single point with band energies, 2 runs (4 atoms, 242 k-points): 5 s (bands at 16 k-points) and 10 s (bands at 150 k-points) on 4 vCPUs (AMD EPYC).", "Together these used 2.6 vCPU-minutes."]}}